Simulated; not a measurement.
{"formula": "KCdFe2Br8", "space_group": "C2/m", "property": "a calculation that gave no result", "of": {"calculation": "a sum over the Fermi surface"}, "method": {"name": "a sum over the Fermi surface, for the crystal as relaxed in r²SCAN+U+rVV10 (U = 2.5 eV on Fe)", "program": "dft"}, "notes": ["The remaining notes are on the crystal's structure and ground state.", "r²SCAN+U+rVV10 can choose the wrong magnetic order, or give one to a crystal that really has none."], "caution": "The crystal's structure or ground state is in some doubt; see the notes after the results.", "structure": {"cell": {"a": 10.82, "b": 7.597, "c": 9.415, "beta": 97.67}, "sites": [["K", "2a", 0, 0, 0], ["Cd", "2c", 0, 0, 0.5], ["Fe", "4i", 0.3883, 0, 0.7239], ["Br", "4i", 0.2532, 0, 0.4989], ["Br", "4i", 0.3051, 0, 0.9426], ["Br", "8j", 0.0282, 0.2491, 0.7186]], "relaxed_in": "r²SCAN+U+rVV10 (U = 2.5 eV on Fe)", "starting_structure": "a calculated one from the Alexandria database"}, "ground_state": {"method": "r²SCAN+U+rVV10", "program": "dft", "energy_above_hull_meV_per_atom": 94, "magnetic_order": "ferromagnetic", "kind_of_order_is_decided_in_this_method": false}, "notes_on_the_results": {"notes": ["The sums over the Fermi surface didn't settle. Its pockets are too small for the densest k-meshes that were used.", "The remaining notes are on the crystal's structure and ground state.", "The magnetic order is undecided, since the lowest states are too close to rank with confidence.", "The ground state's Fermi level lies about 0.2 eV above a gap of about 0.6 eV, with 1 electron between them for every 12 atoms, and about 0.2 eV below a gap of about 1.3 eV, with 1 hole between them for every 12 atoms.", "The crystal comes out as a metal with its U, which suits insulators: a U favours moments, and an order of charges or orbitals that would open a gap can be missed."]}, "run_times": {"this_calculation": ["r²SCAN+U+rVV10 single point with band energies, 23 runs (12 atoms, 256 k-points, spin-polarised): from 57 s (bands at 163 k-points) to 2.3 min (bands at 599 k-points) on 16 vCPUs (Intel Xeon), summing to 37 min.", "BoltzTraP2, band interpolation and Boltzmann transport, 5 runs (12 atoms, 2 bands): from 2 s (60 irreducible k-points) to 41 s (2,993 irreducible k-points) on 4 vCPUs (AMD EPYC), summing to 52 s.", "BoltzTraP2, band interpolation and Boltzmann transport (12 atoms, 2 bands, 9,042 irreducible k-points): 3.2 min on 32 vCPUs (Intel Xeon).", "Together these used 12 vCPU-hours."]}}